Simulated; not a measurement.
{"formula": "SrCuScTe2Se", "space_group": "Cmcm", "property": "lattice thermal conductivity", "of": {"temperature_K": 600}, "method": {"name": "the phonons' Boltzmann equation with three-phonon, four-phonon and isotope scattering, and wave-like tunnelling between branches, on forces from r²SCAN+rVV10", "program": "The DFT code, phono3py 4.13 and FourPhonon 1.3, with our own scripts for the force constants", "known_error": "In our test of r²SCAN near 300 K on 7 crystals with such strongly damped phonons, it was typically a factor of 1.4 from the measured value, and mostly too low."}, "notes": ["The crystal is taken as perfectly ordered, and any mixing of its elements on one kind of site, as in a solid solution, would usually lower the conductivity, and greatly if their masses differ widely.", "The conductivity is a mean over directions, for the perfect lattice as it is at 0 K, whether or not that survives to this temperature.", "The force constants were fitted to the forces in 118 randomly displaced supercells, with Born charges found by perturbation theory with r²SCAN.", "The strongest bonds set the cubic forces' share, which says little of a loosely held atom.", "The carriers' medians are weighted by the heat that each mode carries, and that of the free path needn't be the product of the other two. These medians follow whichever modes still carry the heat, so more scattering can raise them.", "Branches are counted from the lowest at each wavevector.", "The phonons' mesh has 750 wavevectors, and a listed mode's share of the heat is that of all its equivalent wavevectors together. The modes nearest Γ also stand for the longer waves that the mesh misses, so their shares, and those of the lowest frequencies, depend on the mesh. The four-phonon rates are sampled at random, so the lifetime and share of a mode that is scattered mostly that way can be far off.", "Tunnelling between branches is in the conductivity, and is left out of the shares of the heat and of the medians.", "Wavevectors q are in the reciprocal axes of the conventional cell.", "The values leave out spin–orbit coupling.", "The remaining notes are on the crystal's structure and ground state.", "r²SCAN+rVV10 puts Cu's and Ag's filled d levels too high, so such a compound's gap is typically 0.6 to 1.1 eV too narrow, and can close.", "With spin–orbit coupling a gap in r²SCAN+rVV10 is usually too narrow, so it needn't be nearer the real one than the gap without."], "caution": "Some of these results are doubtful; see the notes after them.", "structure": {"cell": {"a": 4.16, "b": 14.126, "c": 10.426}, "sites": [["Sr", "4c", 0, 0.2655, 0.25], ["Cu", "4c", 0, 0.5246, 0.25], ["Sc", "4a", 0, 0, 0], ["Te", "8f", 0, 0.3602, 0.5564], ["Se", "4c", 0, 0.9318, 0.25]], "relaxed_in": "r²SCAN+rVV10", "starting_structure": "a calculated one from the Open Quantum Materials Database"}, "values": {"conductivity_W_per_m_K": 1.2, "conductivity_by_axis_W_per_m_K": {"a": 1.6, "b": 0.88, "c": 1.1}, "isotopically_pure_conductivity_W_per_m_K": 1.2, "conductivity_in_100_nm_grains_W_per_m_K": 1.0, "conductivity_by_axis_within_one_100_nm_grain_W_per_m_K": {"a": 1.4, "b": 0.71, "c": 1.0}, "frequency_below_which_heat_is_carried_in_100_nm_grains_cm-1": {"50%": 48, "90%": 130}, "percent_of_heat_by_the_lowest_three_branches_in_100_nm_grains": 61, "lattice_thermal_diffusivity_mm2_per_s": 0.74, "isochoric_heat_capacity_MJ_per_m3_K": 1.61, "heat_carriers": {"median_free_path_nm": 11, "median_speed_km_per_s": 2.0, "median_lifetime_ps": 5.0, "percent_of_heat_capacity_that_carries_half_the_heat": 1.3}, "frequency_below_which_heat_is_carried_cm-1": {"50%": 42, "90%": 118}, "percent_of_heat_by_frequency_cm-1": {"0 to 20": 14, "20 to 40": 33, "40 to 60": 23, "60 to 80": 9, "80 to 100": 6, "100 to 120": 5, "120 to 140": 2, "140 to 160": 1, "160 to 180": 2, "over 180": 5}, "percent_of_heat_by_branch": {"1": 25, "2": 19, "3": 23, "4": 4, "5": 4, "6": 1, "7 to 36": 25}, "modes_that_carry_the_most_heat": [{"branch": 3, "at": "q = (0, 1/5, 0)", "equivalent_wavevectors": 2, "frequency_cm-1": 18, "speed_km_per_s": 3.7, "lifetime_ps": 45, "percent_of_heat": 3.4}, {"branch": 3, "at": "q = (1/15, 0, 0)", "equivalent_wavevectors": 2, "frequency_cm-1": 22, "speed_km_per_s": 4.1, "lifetime_ps": 26, "percent_of_heat": 3.0}, {"branch": 1, "at": "q = (1/15, 1/5, 0)", "equivalent_wavevectors": 4, "frequency_cm-1": 16, "speed_km_per_s": 2.1, "lifetime_ps": 57, "percent_of_heat": 2.9}, {"branch": 3, "at": "q = (1/15, 1/5, 1/5)", "equivalent_wavevectors": 8, "frequency_cm-1": 38, "speed_km_per_s": 3.7, "lifetime_ps": 6.6, "percent_of_heat": 1.9}, {"branch": 3, "at": "q = (1/15, 1/5, 0)", "equivalent_wavevectors": 4, "frequency_cm-1": 30, "speed_km_per_s": 4.1, "lifetime_ps": 9.8, "percent_of_heat": 1.8}, {"branch": 1, "at": "q = (1/15, 1/5, 1/5)", "equivalent_wavevectors": 8, "frequency_cm-1": 20, "speed_km_per_s": 2.1, "lifetime_ps": 17, "percent_of_heat": 1.6}, {"branch": 3, "at": "q = (1/15, 0, 1/5)", "equivalent_wavevectors": 4, "frequency_cm-1": 33, "speed_km_per_s": 3.8, "lifetime_ps": 8.9, "percent_of_heat": 1.6}, {"branch": 3, "at": "q = (0, 1/5, 1/5)", "equivalent_wavevectors": 4, "frequency_cm-1": 32, "speed_km_per_s": 3.8, "lifetime_ps": 7.6, "percent_of_heat": 1.4}], "heat_capacity_weighted_anharmonic_linewidth_percent_of_frequency": 7.2, "that_linewidth_without_four_phonon_scattering_percent": 4.2, "cubic_forces_at_classical_thermal_displacements_percent_of_harmonic": 30, "four_phonon_percent_of_heat_carrying_phonons_scattering": 16, "tunnelling_percent_of_conductivity": 19}, "ground_state": {"method": "r²SCAN+rVV10", "program": "dft", "energy_above_hull_meV_per_atom": 16, "magnetic_order": "none"}, "notes_on_the_results": {"notes": ["The conductivity would be 18% higher without four-phonon scattering, and unchanged in the relaxation-time approximation.", "Our own correction for the longest sound waves, which phono3py's mesh samples poorly, gives 8% of the conductivity.", "The grains' walls are taken to scatter every phonon. The conductivity in grains includes 0.23 W/(m K) of tunnelling, which was calculated again with the walls' scattering added to the modes' widths. The values by axis within one grain include tunnelling.", "Tunnelling isn't calculated again for the mean values without four-phonon scattering and with one isotope of each element, but is held at 0.23 W/(m K).", "By the fitted force constants, the lowest optical mode at Γ is 54 cm⁻¹, moving the atoms mostly along a, with 86% of its kinetic energy on Te and 14% on Sc; and the lowest mode of the waves that double the cell, at q = (0, 0, 1/2), is 33 cm⁻¹, moving the atoms mostly along a, with 50% of its kinetic energy on Te, 15% on Sr, 13% on Se and 13% on Cu. Under 40 cm⁻¹ the fit can be off by tens of cm⁻¹, and can hide a weak instability. A mode can be low because its atoms are heavy, so these shares needn't show which atom is held most loosely.", "At 600 K its phonons are strongly damped. Heat then also shifts their frequencies, which is left out, and can change the value by a third or more.", "A separate calculation of its harmonic spectrum, by frozen waves, found no imaginary mode at its own wavevectors."]}, "run_times": {"this_property": ["Drawing of randomly displaced supercells: 1 s on 4 vCPUs (AMD EPYC).", "r²SCAN+rVV10 single point, 122 runs: from 11 s (48 atoms, 4 k-points) to 82 s (60 atoms, 24 k-points) on 16 vCPUs (AMD EPYC), summing to 49 min.", "r²SCAN DFPT permittivity and Born charges with their ground state (12 atoms, 96 k-points, 324-point k-mesh for the density and further k-points of its own for the field's response): 4.2 min on 16 vCPUs (AMD EPYC).", "phono3py and FourPhonon, phonon Boltzmann transport with three-phonon scattering and randomly sampled four-phonon processes, after a fit of force constants to given forces (12 atoms, 750 three-phonon q-points): 3.7 min on 16 vCPUs (AMD EPYC).", "Together these used 15 vCPU-hours."]}}